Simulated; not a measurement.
{"formula": "Bi2Mg4O9", "space_group": "P-3c1", "property": "point defect", "of": {"defect": "Bi vacancy"}, "method": {"name": "r²SCAN supercell at one k-point, searched from several starting structures in PBEsol, corrected for its size, and set against HSE06's band edges", "program": "VASP 6.6.1, with our DFT code for the band edges and the permittivity, and pydefect 0.10.1 for the correction", "known_error": "This sort of defect wasn't checked systematically, but donors' levels deeper than 0.1 eV were 0.4 eV from measured ones on average, and anion vacancies' 0.6 eV; formation energies were 0.5 eV off for Schottky and Frenkel pairs, nearly all in halides, and a like calculation of neutral oxygen vacancies was 0.8 eV off."}, "notes": ["Charges from +3 to −5 were calculated, in a supercell of 120 atoms whose images lie 10.6 Å apart. There, at one mean-value k-point, away from Γ, VASP relaxed 66 defect structures with PBEsol, and then, with r²SCAN, the best at each charge that the defect held. A relaxation stops, often at its first step in the second functional, once it is predicted to gain under 4 meV more in the first or 8 meV in the second, and that gain is counted. One that runs out of steps may have up to 50 meV left. The size correction (after Kumagai and Oba) uses a static permittivity of 9.8 to 13.7 by axis.", "Only the nearest neighbours are listed, so longer bonds may be left out.", "The remaining notes are on the crystal's structure and ground state.", "The gap in r²SCAN is typically 20 to 30% too narrow, by our tests."], "caution": "Some of these results are doubtful; see the notes after them.", "values": {"stable_charges": null, "transition_levels": null, "formation_energy_with_fermi_level_at_valence_band_top_eV": null, "formation_energy_with_fermi_level_in_mid_gap_eV": null}, "structure": {"cell": {"a": 5.287, "c": 14.23}, "sites": [["Bi", "4c", 0, 0, 0.1406], ["Mg", "4d", "1/3", "2/3", 0.0166], ["Mg", "4d", "1/3", "2/3", 0.3124], ["O", "6f", 0.2966, 0, 0.25], ["O", "12g", 0.0298, 0.3704, 0.9163]], "relaxed_in": "r²SCAN", "starting_structure": "a calculated one from the Alexandria database"}, "ground_state": {"method": "r²SCAN", "program": "our DFT code", "energy_above_hull_meV_per_atom": 0, "magnetic_order": "none"}, "notes_on_the_results": {"notes": ["The band edges are HSE06's, by our DFT code, 2.8 eV apart. Aligned by the mean electrostatic potential, HSE06's valence-band top lies 0.82 eV below r²SCAN's, and its conduction-band bottom 0.22 eV above r²SCAN's, whose gap is 1.81 eV with the supercell's settings. These values leave out spin–orbit coupling, which widens the ground state's gap by 0.04 eV. Unless it is said below, a deep level stays put while those edges move, so its depth changes by that edge's shift.", "The defect's levels aren't settled, since at a charge of +1 and −4 a run didn't finish or didn't settle.", "The study goes on without counting those runs of the defect, so none of the numbers below is settled. As the Fermi level rises through the gap, the defect's charge goes from +2 to +1, then 0, then −1. (+2/+1) lies 1.21 eV above the valence-band top and 1.64 eV below the conduction-band bottom. (+1/0) lies 1.91 eV above the valence-band top and 0.94 eV below the conduction-band bottom. (0/−1) lies 2.51 eV above the valence-band top and 0.34 eV below the conduction-band bottom.", "At a charge of −1, one O atom nearby moves 2.1 Å, into the empty site, and then has 2 O at 1.48 Å. At a charge of 0, with one unpaired electron and 68% of the atoms' spin on two O, one O atom nearby moves 2.1 Å, into the empty site, and then has 2 O at 1.36 to 1.42 Å. At a charge of +1, one O atom nearby moves 2.3 Å, into the empty site, and then has 2 O at 1.44 Å, while one other O atom moves 1.4 Å, and 4 atoms have between them formed 3 O–O bonds of 1.44 to 1.47 Å. At a charge of +2, with one unpaired electron and 45% of the atoms' spin on one O, one O atom nearby moves 2.2 Å, into the empty site, and then has 2 O at 1.39 to 1.47 Å, while one other O atom moves 1.5 Å, and 4 atoms have between them formed 3 O–O bonds of 1.39 to 1.47 Å.", "Formation energy, not settled: 4.18 eV with the Fermi level in mid-gap (1.55 eV at the valence-band top and 4.32 eV at the conduction-band bottom), with a chemical potential, counted from the element at 0 K, of −3.09 eV for Bi, in equilibrium with solid MgO from the Materials Project and solid Bi₄O₇ from the Materials Project. By these energies the crystal can't form from O₂ at 1000 K and 1 bar (−1.10 eV for O), so the growth that needs the least of that gas is taken, whether or not it is the best.", "At a charge of +2 the defect can capture an electron from the conduction-band bottom, which frees 1.64 eV. Its luminescence isn't settled, since its levels aren't, so these numbers are only for information. The atoms then move, by 2.6 amu^½ Å in mass-weighted distance, and give 0.79 eV to phonons, so the emission peaks at 0.85 eV. Of that relaxation, 0.22 eV is the correction for the cell's size, mostly for the ions' polarisation beyond it. The motion and its forces are only those within the cell. By the forces that set off that motion, the phonons' mean energy is 54 meV, and so the Huang–Rhys factor is 15. That makes the band 0.49 eV wide at half its height in the cold, and 0.55 eV at 300 K. The two states' parabolas cross 0.23 eV up, which is the classical barrier to capture without light. Any error in HSE06's gap passes into these energies.", "At a charge of +1, −1 and −4 at least one starting structure didn't settle, or rearranged the whole cell, and is left out. At a charge of −3 or above, the vacancy's holes can bond the anions around it in many ways. So further starting structures brought those anions together, or moved one towards the empty site. The most promising new structures, if any, were also relaxed in r²SCAN, and count where it finds them clearly lower. A still lower one isn't ruled out."]}, "run_times": {"this_property": ["Our DFT code, HSE06 single point with band energies (30 atoms, 36 k-points, bands at 1 k-point): 78 s on 16 vCPUs (AMD EPYC).", "Our DFT code, r²SCAN single point with band energies (30 atoms, 72 k-points, bands at 4 k-points): 20 s on 4 vCPUs (AMD EPYC).", "Our DFT code, r²SCAN DFPT Γ-point phonons, permittivity and Born charges with their ground state (30 atoms, 50 k-points, further k-points of its own for the field's response): 2.0 min on 16 vCPUs (AMD EPYC).", "pydefect, finite-size charge corrections, 70 runs: 2 to 4 s each on 4 vCPUs, summing to 3.2 min.", "Its runs, timed or not, include those on the perfect crystal, and any on an element, but not those behind its hull of competing phases."]}}